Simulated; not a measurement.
{"formula": "NpO2Br", "space_group": "P2_1/m", "property": "Bader charges", "method": {"name": "r²SCAN+rVV10, with Bader's analysis of the density", "program": "our DFT code", "known_error": "In our tests on over 100 crystals, our DFT code's and VASP's mean charges of an element differed by 0.01 e in the median, and by about 0.3 e at most, in perchlorates, where our DFT code's match a calculation with all the electrons."}, "notes": ["Sites are numbered by element in the order of the structure's list, and are given only where an element's atoms differ by 0.05 e or more.", "A Bader charge is not an oxidation state: in a salt it's usually smaller, and in an alloy it also counts how the atoms share the space.", "Our own script averages the atoms' charges, and gives any maximum of the density on a bond between two like atoms of a non-metal or metalloid to those atoms.", "The values leave out spin–orbit coupling.", "The remaining notes are on the crystal's structure and ground state.", "A partly filled 5f shell has several states in r²SCAN, and a calculation can end in one that is up to 0.1 eV per atom above the lowest, with another gap and another ranking of the magnetic orders. An order of the 5f electrons can distort a crystal far more here than it really does: in our tests it strained a cubic one by 3.5%.", "The ground state's moments on neptunium are the spins alone, without the orbital moments that spin–orbit coupling brings. The real moments on neptunium, and their order, may be quite different, or they may vanish.", "r²SCAN puts the filled 5f levels of neptunium too high and the empty ones too low, so the real gap may be much wider than r²SCAN's, as it was by 1.5 to 2 eV in our tests of three dioxides.", "With spin–orbit coupling a gap in r²SCAN+rVV10 is usually too narrow, so it needn't be nearer the real one than the gap without.", "r²SCAN+rVV10 can choose the wrong magnetic order, or give one to a crystal that really has none."], "structure": {"cell": {"a": 4.085, "b": 3.947, "c": 10.267, "beta": 101.03}, "sites": [["Np", "2e", 0.0485, 0.25, 0.1566], ["O", "2e", 0.0005, 0.25, 0.9271], ["O", "2e", 0.5545, 0.25, 0.1582], ["Br", "2e", 0.81, 0.25, 0.629]], "relaxed_in": "r²SCAN+rVV10", "starting_structure": "a guess, made by putting other elements into another crystal's structure, and relaxing or resizing it with learned potentials"}, "values": {"mean_charges_e": {"Np": 2.67, "O": -1.07, "Br": -0.53}, "charges_of_unlike_sites_e": {"O1": -1.12, "O2": -1.02}, "mean_basin_volumes_Å3": {"Np": 15.7, "O": 14.3, "Br": 36.9}}, "ground_state": {"method": "r²SCAN+rVV10", "program": "our DFT code", "energy_above_hull_meV_per_atom": 60, "magnetic_order": "antiferromagnetic"}, "notes_on_the_results": {"notes": ["The remaining notes are on the crystal's structure and ground state.", "The crystal's relaxation began in space group Cmcm with 8 atoms in the primitive cell, and didn't keep that symmetry."]}, "run_times": {"this_property": ["Our DFT code, r²SCAN+rVV10 single point with Bader charges (16 atoms, 147 k-points, spin-polarised): 97 s on 16 vCPUs (Intel Xeon)."]}}